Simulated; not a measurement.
{"material": "amorphous B₄₂Zn₄₀Si₁₈ oxide", "nominal_atomic_percent": {"B": 17.57, "O": 58.16, "Si": 7.53, "Zn": 16.74}, "how_its_cells_were_made": "The learned potential PET-MAD-S 1.6 cooled 6 melts of about 102 atoms (starting temperature 2700 to 3400 K) at 74 to 94 K/ps, with its pressure corrected to DFT's, to 45% of their starting temperature, and then to 300 K in a few ps. VASP, in r²SCAN+rVV10 without spin, then relaxed each glass's atoms and volume at 0 K. Springs kept the hot anions from pairing. So fast a quench leaves more disorder than a real glass has, and the composition may really crystallise or unmix.", "cell": "Number 4 of 6. One cell's values scatter about the glass's.", "atoms_in_the_cell": {"B": 18, "O": 60, "Si": 8, "Zn": 17}, "structure": {"method": "A learned potential's quench, last relaxed in r²SCAN+rVV10 by our DFT code.", "cubic_cell_side_angstrom": 10.672, "positions_angstrom": {"B": [[8.48, 9.78, 7.52], [10.13, 5.06, 2.22], [10.45, 5.44, 8.56], [4.54, 6.76, 6.43], [6.21, 6.89, 10.25], [4.25, 4.43, 5.45], [1.44, 0.66, 6.34], [3.26, 6.22, 1.95], [9.71, 8.87, 0.7], [5.11, 5.09, 8.21], [7.35, 0.55, 3.76], [10.56, 0.15, 1.87], [6.29, 9.02, 8.86], [1.38, 3.57, 2.66], [9.54, 4.31, 0.04], [7.86, 1.35, 6.18], [10.33, 0.24, 8.79], [3.59, 3.37, 9.38]], "O": [[6.19, 4.24, 8.43], [7.43, 1.34, 2.52], [2.17, 3.38, 9.65], [0.8, 10.6, 9.51], [5.12, 2.73, 2.38], [10.16, 5.34, 10.05], [4.02, 5.09, 2.26], [8.53, 0.25, 6.55], [4.31, 3.59, 0.08], [3.14, 6.94, 6.78], [4.11, 2.2, 8.74], [6.86, 2.37, 0.34], [2.91, 4.17, 5.55], [1.01, 3.31, 3.96], [9.85, 6.02, 3.11], [5.31, 6.28, 7.56], [9.19, 3.13, 10.18], [7.11, 5.88, 10.52], [0.69, 0.12, 5.3], [8.22, 10.08, 3.77], [10.3, 4.25, 7.85], [2.24, 10.65, 7.13], [4.97, 9.4, 8.87], [0.71, 4.54, 1.99], [5.3, 0.32, 1.35], [9.17, 4.52, 1.37], [7.58, 2.43, 6.98], [10.27, 1.48, 8.27], [3.87, 4.65, 8.62], [1.19, 5.92, 8.47], [2.04, 8.3, 8.75], [5.73, 8.62, 2.45], [5.1, 7.92, 5.74], [4.92, 6.79, 10.5], [9.65, 10.2, 1.02], [1.41, 2.14, 6.41], [0.6, 7.57, 6.56], [3.0, 1.73, 4.45], [4.7, 5.7, 5.31], [5.14, 3.36, 5.56], [0.08, 8.33, 10.62], [8.17, 4.36, 4.11], [3.52, 9.99, 3.13], [0.81, 10.0, 2.51], [7.53, 1.53, 4.86], [9.12, 6.34, 5.57], [8.94, 8.71, 6.6], [2.46, 6.39, 0.87], [7.33, 6.9, 3.69], [5.88, 0.15, 3.9], [9.49, 6.56, 8.19], [5.22, 0.7, 6.71], [2.48, 3.0, 2.06], [10.45, 1.47, 2.06], [9.36, 9.95, 8.63], [8.73, 8.02, 1.04], [7.08, 9.59, 7.88], [3.36, 7.22, 2.88], [6.84, 8.03, 9.65], [2.58, 9.31, 0.31]], "Si": [[3.93, 3.59, 1.66], [2.07, 2.87, 5.1], [1.33, 9.15, 9.96], [9.67, 7.28, 6.73], [6.12, 1.7, 1.59], [8.53, 5.91, 4.12], [5.04, 10.04, 2.67], [1.81, 7.17, 7.56]], "Zn": [[8.74, 6.89, 10.08], [1.93, 0.32, 3.69], [5.67, 2.48, 7.66], [6.33, 4.11, 10.38], [7.69, 8.49, 2.63], [9.63, 10.1, 5.05], [3.78, 0.41, 8.12], [2.1, 5.25, 10.13], [4.77, 1.4, 4.99], [5.2, 7.22, 3.86], [8.86, 2.1, 1.21], [6.95, 3.57, 5.11], [8.93, 2.94, 8.25], [5.54, 9.54, 6.44], [1.01, 2.85, 8.28], [3.91, 8.26, 10.08], [2.34, 8.69, 2.16]]}}, "density": {"method": "The volume that VASP's r²SCAN+rVV10 gave after the learned potential's quench.", "known_error": "It was 4% from the measured density (root mean square) in 45 oxide glasses and dense films.", "g_per_cm3": 3.4}, "thermal_conductivity": {"method": "Calculated by the harmonic theory of Allen and Feldman, in r²SCAN+rVV10 without spin, by our plane-wave PAW DFT code. That relaxed the cell's atoms again at its volume, to 0.003 eV/Å, and found its force constants by perturbation theory, at 500 eV and Γ. They were interpolated to 4×4×4 wavevectors, with the long-ranged forces of the Born charges. A mode's diffusivity sums its couplings to the others by the heat flux, and we gave that sum's delta function a Gaussian's standard deviation of 1.4 meV, which is four spacings of the lower half of the modes. The modes have Bose–Einstein statistics, and the structure is frozen at every temperature. Anharmonicity, the long free paths of sound waves, any electrons' heat and a film's interfaces are left out.", "known_error": "It usually reads low, and it failed its check on films. For about 55 bulk oxide glasses at room temperature, it gave a median 0.8 of the measured value, and 0.65 to 1.1 for eight in ten. About a quarter of those were measured as diffusivities, which we multiplied by our own heat capacities. For 19 oxide and nitride films the median was 0.8 too, but that range was 0.5 to 1.6, and it predicted the changes between one laboratory's films no better than assuming none. In–Zn and In–Ga–Zn oxides read 0.45 to 0.75, and no oxide of Hf or Zr could be checked. Other temperatures are nearly unchecked, and the cold values can be much lower still, as Si₃N₄'s was at 100 K.", "at_300_k_w_per_m_k": 0.647, "along_x_y_and_z_at_300_k_w_per_m_k": [0.653, 0.683, 0.604], "by_temperature_w_per_m_k": {"100 K": 0.375, "150 K": 0.483, "200 K": 0.554, "250 K": 0.607, "300 K": 0.647, "400 K": 0.705, "500 K": 0.743, "600 K": 0.77}}, "dielectric_response": {"method": "Perturbation theory in r²SCAN+rVV10 by our DFT code, on a shifted 2×2×2 mesh, with the ions' part from the harmonic modes at Γ. One soft mode can dominate that part in a cell.", "known_error": "These weren't themselves checked against measurements. In 356 oxide cells both constants were a median 2% above those of a method in VASP, whose static constant erred by about 25% against measured oxides. That one was 1.6 to 1.8 times too high for five of nine films with much La or Zr, and only 0.4 to 0.6 of the four highest measured constants, those of Nb₂O₅, SrTa₂O₆, LaLuO₃ and a bismuth borate.", "electronic_dielectric_constant": 2.74, "static_dielectric_constant": 8.29, "mean_born_charges_e": {"B": 2.27, "O": -1.7, "Si": 3.22, "Zn": 2.08}}, "run_times": ["r²SCAN+rVV10 relaxation, perturbation theory with a field and Allen–Feldman sums in our DFT code (103 atoms): 445 s on 16 vCPUs (AMD EPYC)."]}